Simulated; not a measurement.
{"step": "cyclo[C(CH2CH3)CH(O)CHCHCHCH]* → cyclo[C(CH2CH2)CH(O)CHCHCHCH]* + H*", "face": "Ru(10-15)", "about": "Part of a network of reactions for the thermal atomic layer deposition of Ru on itself. The slab was cut from the crystal at rev-vdW-DF2's lattice (a = 2.711, c = 4.276 Å), and is 7.2 Å thick, with its lowest 50% of atoms held. It has narrow (0001) terraces, between steps of both close-packed sorts. In rev-vdW-DF2's tests of this slab with Cl, CO and an adatom, a finer k-mesh than the energies' moved an energy of adsorption by up to 0.01 eV (0.6%), a wider cell (where the site was the same) by 0.01 eV (0.6%), and more held layers by 0.13 eV (7.0%), where the percentages are of those energies' mean size.", "method": "Plane-wave PAW DFT in our DFT code. rev-vdW-DF2 made the structures and vibrations, from starts that learned potentials proposed, and r²SCAN+rVV10, optB88-vdW and RPBE are single points on those structures. optB88-vdW is close kin to rev-vdW-DF2, so their agreement shows little, and RPBE has no dispersion, so it binds large fragments too weakly. A star marks what is adsorbed. Each fragment is alone in its cell on a clean face, where a film that grows is crowded and rough. Energies are electronic, with no zero-point energy unless they say so. The slab is Ru80, with its lowest 40 atoms held, in a cell of 1.35 nm² by 25 Å, with a dipole correction. Its k-mesh is 2×2 shifted for structures and 3×3 for energies, which are extrapolated from a Gaussian smearing of 0.2 eV. Each energy had a search for lower electronic states. rev-vdW-DF2's also tested for a magnet, and the other methods have spin only where it found one. Wavenumbers are with the slab held still, so by the reduced mass the stretch of a bond to one of its atoms is too low, by up to about half where that atom is much the lighter. Reactants and products are each at their lowest found, and apart, from runs that aren't among those timed here. Atoms count as bonded within 1.22 times the sum of their covalent radii plus 0.1 Å, and hollows of different stacking aren't told apart.", "search": "The learned potential PET-MAD began 18 scans and 40 guesses with the bonds half made, and refined the lowest, which it also tried at 24 other places. Another learned potential climbed from 32 copies of the lowest tops. DFT tried 2 of the lowest paths, and a lower one may exist. Moves between sites and conformers are taken to be faster than the step. One calculator jumped between all these structures, which is the likely cause of any warning on its trajectory's energy.", "known_errors": ["Against 15 barriers of small molecules on Ru, Rh, Ir and NiAl, derived from measurements (three are those of functionals that match molecular beams, one of them RPBE), the mean absolute error was 0.41 eV (46% of the mean size) in rev-vdW-DF2, 0.50 (55%) in r²SCAN+rVV10, 0.35 (39%) in optB88-vdW and 0.16 (18%) in RPBE. On average rev-vdW-DF2 put the 7 from the gas 0.56 eV (77%) too low, the 5 splittings on the surface 0.29 eV (31%) too low and the 3 recombinations 0.28 eV (22%) too high. In rev-vdW-DF2, 29 differences between them of over 0.2 eV (0.87 on average) were 58% off, and 86% had the right sign. So rev-vdW-DF2 missed our pass mark (0.2 eV and 25%, with differences under 50% off and 85% right in sign). RPBE met it. Trends between faces are barely tested. No measured case had a halogen, a precursor or a large ligand, or was on Mo or a silicide.", "A random 162 steps were searched again on PET-MAD alone, about three times as hard and from another seed. In rev-vdW-DF2 its top was over 0.1 eV lower (about 14% of a typical barrier) in 24, and that much higher in 11. Only 10 of the lower ones were converged saddles that lead to the products, and those were at most 0.5 eV lower.", "As a test of the program alone, VASP made r²SCAN+rVV10 single points on the same structures for 1099 steps of smaller fragments without spin. Its barriers differed from our DFT code's by a mean 0.004 eV (0.6% of their mean size), and by at most 0.03."], "outcome": "The top is a saddle that was converged on DFT's forces, with a negative curvature along its mode. DFT relaxations from its two sides gave the structures before and after it. Those could stop at 0.05 eV/Å, so either may be a shelf and no true minimum.", "top_above_the_reactants_eV": {"rev-vdW-DF2": 0.44, "r²SCAN+rVV10": 0.45, "optB88-vdW": 0.53, "RPBE": 0.63, "range": "0.19 eV, 37% of their mean size (0.09 eV without RPBE)"}, "reaction_energy_eV": {"rev-vdW-DF2": -0.35, "r²SCAN+rVV10": -0.4, "optB88-vdW": -0.32, "RPBE": -0.24, "range": "0.16 eV, 49% of their mean size (0.08 eV without RPBE)", "signs": "agree"}, "rates": {"about": "By transition-state theory, at kT/h over the highest in free energy of the top and the two sides, with no tunnelling, diffusion or count of equivalent paths. Where two fragments meet, a constant is per site, and is to be multiplied by both coverages. The adsorbate's atoms vibrate harmonically on a rigid slab, with imaginary modes and those under 50 cm⁻¹ raised to that, which understates the entropy of what is loosely bound.", "°C": [200, 300, 400], "forward": {"rev-vdW-DF2_zero_point_change_to_the_top_eV": -0.16, "rev-vdW-DF2_prefactor_over_the_top_at_300_°C_per_s": "2.2e+12", "log10_rate_constant_per_s": {"rev-vdW-DF2": [9.3, 9.8, 10.2], "r²SCAN+rVV10": [9.2, 9.8, 10.2], "optB88-vdW": [8.3, 9.0, 9.6], "RPBE": [7.2, 8.2, 8.8], "range": [2.1, 1.6, 1.4], "range_without_RPBE": [1.0, 0.8, 0.6]}}, "backward": {"rev-vdW-DF2_zero_point_change_to_the_top_eV": -0.01, "rev-vdW-DF2_prefactor_over_the_top_at_300_°C_per_s": "6.5e+12", "log10_rate_constant_per_s": {"rev-vdW-DF2": [4.5, 6.0, 7.0], "r²SCAN+rVV10": [3.9, 5.5, 6.6], "optB88-vdW": [3.9, 5.4, 6.6], "RPBE": [3.6, 5.3, 6.4], "range": [0.9, 0.7, 0.6], "range_without_RPBE": [0.6, 0.6, 0.4]}}}, "in_rev-vdW-DF2": {"apart": {"cyclo[C(CH2CH3)CH(O)CHCHCHCH]*": "C to 1 Ru (×5); O to 2 Ru", "cyclo[C(CH2CH2)CH(O)CHCHCHCH]*": "C to 1 Ru (×6); O to 2 Ru", "H*": "H to 2 Ru"}, "along_the_path": {"before": {"eV_against_the_top_on_the_structures_mesh": -0.44, "parting_C1–H4_Å": 1.14, "bonded": "H to 1 Ru; C to 1 Ru (×5); O to 2 Ru"}, "top": {"eV_against_the_top_on_the_structures_mesh": 0.0, "parting_C1–H4_Å": 1.51, "bonded": "C to 1 Ru (×6); H to 1 Ru; O to 2 Ru"}, "after": {"eV_against_the_top_on_the_structures_mesh": -0.48, "parting_C1–H4_Å": 2.46, "bonded": "C to 1 Ru (×6); H to 2 Ru; O to 2 Ru"}}, "at_the_top": {"bonds_to_the_slab_Å": {"C1–Ru(s)": [2.18], "H4–Ru(s)": [1.75], "C8–Ru(s)": [2.16], "C9–Ru(s)": [2.2], "C11–Ru(s)": [2.39], "C13–Ru(s)": [2.15], "C15–Ru(s)": [2.24], "O19–Ru(s)": [2.09, 2.14]}, "own_bonds_Å": {"C1–C5": 1.52, "C5–C8": 1.52, "C8–C9": 1.44, "C9–C11": 1.45, "C11–C13": 1.42, "C13–C15": 1.44, "C8–C17": 1.52, "C15–C17": 1.51, "C17–O19": 1.45}, "bader_charge_e": -0.96, "bader_charges_e": {"C1": -0.17, "C5": 0.06, "C8": -0.1, "C9": -0.12, "C11": -0.08, "C13": -0.11, "C15": -0.14, "C17": 0.47, "O19": -0.99}, "work_function_eV": {"clean": 4.87, "with_it": 4.16}, "d_band_centre_of_the_bonded_atoms_when_clean_eV": -1.41, "largest_move_of_a_slab_atom_Å": 0.1, "wavenumbers_cm-1": "953i 81 111 140 191 260 269 300 324 343 357 371 452 480 514 532 554 595 622 722 752 759 782 802 853 859 889 919 953 962 995 1046 1086 1097 1115 1122 1207 1234 1249 1256 1306 1341 1365 1372 1395 1408 1431 1536 2777 2796 2866 2949 2980 3011 3043 3045 3088", "structure_Å": "C1 0.00 0.00 1.83; H2 1.06 0.15 2.15; H3 -0.59 0.83 2.24; H4 -0.64 0.11 0.47; C5 -0.55 -1.34 2.27; H6 -1.61 -1.38 1.96; H7 -0.55 -1.39 3.38; C8 0.13 -2.59 1.73; C9 1.50 -2.91 2.02; H10 2.15 -2.15 2.47; C11 1.95 -4.29 2.09; H12 2.97 -4.48 2.44; C13 1.02 -5.36 2.01; H14 1.27 -6.35 2.42; C15 -0.23 -5.09 1.36; H16 -0.96 -5.91 1.33; C17 -0.86 -3.73 1.56; H18 -1.51 -3.80 2.46; O19 -1.77 -3.32 0.51; Ru(s) 1.01 0.22 -0.09; Ru(s) 1.25 -2.48 -0.12; Ru(s) 1.48 -5.18 -0.08; Ru(s) -1.06 -2.75 -1.42; Ru(s) -3.10 -4.33 -0.74"}}, "run_times": ["a search for a fragment's poses with the learned potential PET-MAD (99 atoms): 1,170 s on 16 vCPUs (Intel Xeon).", "a search for a step's saddles with the learned potential PET-MAD (99 atoms): 569 s on 16 vCPUs (AMD EPYC).", "rev-vdW-DF2 search for a saddle and its ends in our DFT code, with the learned potential PET-MAD choosing the steps (99 atoms): 856 s on 16 vCPUs (AMD EPYC).", "rev-vdW-DF2 relaxation of a slab in our DFT code (80 atoms): 45 s on 16 vCPUs (AMD EPYC).", "rev-vdW-DF2 single point on a slab in our DFT code, with a search for lower electronic states, 3 runs (80 to 99 atoms): 31 to 647 s each on 16 vCPUs (AMD EPYC, Intel Xeon).", "r²SCAN+rVV10 single point on a slab in our DFT code, with a search for lower electronic states, 2 runs (80 to 99 atoms): 170 to 274 s each on 16 vCPUs (AMD EPYC).", "optB88-vdW single point on a slab in our DFT code, with a search for lower electronic states, 2 runs (80 to 99 atoms): 45 to 74 s each on 16 vCPUs (AMD EPYC).", "RPBE single point on a slab in our DFT code, with a search for lower electronic states, 2 runs (80 to 99 atoms): 39 to 84 s each on 16 vCPUs (AMD EPYC, Intel Xeon).", "searches for saddles and their ends with a learned potential, and not DFT (99 atoms): 19 s on one shared H100.", "rev-vdW-DF2 force constants of an adsorbate by finite differences in our DFT code, 4 runs (99 atoms): 891 to 993 s each on 16 vCPUs (AMD EPYC, Intel Xeon)."]}